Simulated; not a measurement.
{"series": "one dangling bond's passivants (at H94, a dangling bond on Ge, backed by three Ge) in a stack of HfO₂ on Ge(001), by the passivant", "what_changes": "the passivant", "about": "These values are gathered from the members' own records, and the series may have further members that aren't given here. A pair of members is compared in the methods that have both. The methods disagree on it if two put it in opposite orders, each by more than any stated margin, and it's otherwise too close to tell if one is within that margin. Signs are counted likewise. A percentage is null where the mean size is within the margin. Agreement between methods doesn't show that they're right.", "quantities": [{"quantity": "the binding energy against the free atoms or radicals, in eV, with the Fermi level at mid-gap in Ge", "methods_and_checks": ["Plane-wave PAW DFT, with waves that fade out about a cutoff of 510 eV and end at 561, the one k-point (¼, ¼, ¼) and 0.01 eV of Gaussian smearing. The meta-GGA r²SCAN and the screened hybrid HSE06 each relaxed all the atoms, at a fixed lattice. The learned potential PET-MAD proposed the forms. Each defect is in its lowest held charge, and a group such as OH is whole unless a note says otherwise. A layer's band edges are calculated apart, in the same functional on a k-mesh, and lined up by the potential at its inner atoms. They are the bulk material's, and lack a thin layer's confinement, though a monolayer's are those of the lone sheet. A crystal's have r²SCAN's shift from spin–orbit coupling, which nothing else has, and a glass's lie in the tails of its bands. Against 10 measured activation energies of H₂'s reaction with dangling bonds and of the H's loss, with zero-point terms, HSE06 was 0.35 eV off on average (16% of their size). That missed our marks, but beat predicting no change between like cases. The others' mean misses were: HISS 0.36 eV (17%), r²SCAN 0.39 eV (18%). At the Si and Ge of a channel, its barriers counted from H₂ in the gas were on average 0.33 eV too low (21%), and its energies to free an H atom 0.48 eV too high (18%). Some of the measured barriers count from H₂ dissolved in the oxide, which could move that first error by 0.1 eV (6%) either way. Those are all in Si, SiGe, SiC or SiO₂, and no other material's, passivant's or step's energy was checked. r²SCAN's anharmonic X–H stretches were on average 2.6% from 12 measured ones, some of them on free surfaces. That failed our check, as it did no better between like cases than predicting no change. Against 10 measured levels of dangling bonds at Si and SiC under SiO₂, HSE06 was 0.58 eV off on average (28% of the gap). That failed our check, as it did no better between like cases than predicting no change. On Si its +1/0 levels were on average 0.31 eV too low (28%), and its 0/−1 levels 0.13 eV too high (12%). On SiC those of a C adatom over a second-layer C, which may not be the measured centre, were 2.01 eV too high (62%). Against 46 measured levels of main-group defects in bulk crystals, placed in the middle of such stacks' channels, HSE06 gave a value for 43, and was 0.13 eV off on average (7% of the gap). That missed our marks, but beat predicting no change between like cases. Against 24 measured levels of transition metals placed likewise, HSE06 was 0.18 eV off on average (13% of the gap). That passed our check. Against 9 measured levels in insulators, which are less surely assigned, HSE06 gave a value for 7, and was 0.54 eV off on average (8% of the insulator's calculated gap), mostly too low. That missed our marks, but beat predicting no change between like cases. Against 36 measured valence offsets at insulators, HSE06 was 0.73 eV off on average (36% of their size), mostly too low. That missed our marks, but beat predicting no change between like cases. HSE06's isotropic hyperfine couplings were a median of 22% from 9 measured ones. That missed our marks, but beat predicting no change between like cases. For HfO₂ on Ge(001), the HSE06 barrier for holes from Ge into amorphous HfO₂, as a mean over its interfaces, is 0.86 eV (32%) under the median of 6 laboratories' measurements, which span 0.6 eV. For HfO₂ on Ge(001), the HSE06 barrier for electrons from Ge into amorphous HfO₂, as a mean over its interfaces, is 1.05 eV (53%) over the median of 3 laboratories' measurements. "], "members": [{"member": "Cl", "note": "At mid-gap HSE06 has the charge −1 when bare, and 0 with the passivant. The stack was built round an H atom at this site, so a larger passivant may have less room than one that was there as the insulator grew. In HSE06 the passivant isn't only a cap, as it also bonds to other atoms: in charge +2, Hf197, Hf203 and Hf205. Such a charge's energies aren't those of one bond. Bare: In r²SCAN charge +1 lies 0.96 eV lower, by its relaxation alone, once the defect has moved to a site nearby, which isn't counted here. Bare: In charge −1 the atoms ended in different forms in HSE06 and r²SCAN, so part of their difference is one of structure.", "HSE06": 1.65, "HISS": 1.88, "r²SCAN": 1.88}, {"member": "F", "note": "At mid-gap HSE06 has the charge −1 when bare, and 0 with the passivant. The stack was built round an H atom at this site, so a larger passivant may have less room than one that was there as the insulator grew. Bare: In r²SCAN charge +1 lies 1.03 eV lower, by its relaxation alone, once the defect has moved to a site nearby, which isn't counted here. Bare: In charge −1 the atoms ended in different forms in HSE06 and r²SCAN, so part of their difference is one of structure.", "HSE06": 4.71, "r²SCAN": 4.89}, {"member": "H", "note": "At mid-gap HSE06 has the charge −1 when bare, and 0 with the passivant. Bare: In r²SCAN charge +1 lies 1.03 eV lower, by its relaxation alone, once the defect has moved to a site nearby, which isn't counted here. Bare: In charge −1 the atoms ended in different forms in HSE06 and r²SCAN, so part of their difference is one of structure.", "HSE06": 2.52, "HISS": 2.78, "r²SCAN": 2.61}, {"member": "OH", "note": "At mid-gap HSE06 has the charge −1 when bare, and 0 with the passivant. The stack was built round an H atom at this site, so a larger passivant may have less room than one that was there as the insulator grew. In HSE06 the passivant isn't only a cap, as it also bonds to other atoms: in charge 0, Hf203. Such a charge's energies aren't those of one bond. Bare: In r²SCAN charge +1 lies 1.03 eV lower, by its relaxation alone, once the defect has moved to a site nearby, which isn't counted here. Bare: In charge −1 the atoms ended in different forms in HSE06 and r²SCAN, so part of their difference is one of structure. ", "HSE06": 3.05, "HISS": 3.29, "r²SCAN": 3.27}], "agreement": {"margin": 0.05, "all methods": {"on_each_member's_sign": {"agree": 4, "disagree": 0}, "on_each_pair's_order": {"agree": 6, "disagree": 0}}, "r²SCAN against HSE06": {"on_each_member's_sign": {"agree": 4, "disagree": 0}, "on_each_pair's_order": {"agree": 6, "disagree": 0}, "mean_difference": 0.18, "mean_absolute_difference_as_percent_of_the_mean_size": 6.0, "mean_absolute_difference_in_changes_between_members_as_percent_of_their_mean_size": 4.7}, "HISS against HSE06": {"on_each_member's_sign": {"agree": 3, "disagree": 0}, "on_each_pair's_order": {"agree": 3, "disagree": 0}, "mean_difference": 0.243, "mean_absolute_difference_as_percent_of_the_mean_size": 10.1, "mean_absolute_difference_in_changes_between_members_as_percent_of_their_mean_size": 2.1}}}, {"quantity": "the energy that passivation takes up, in eV, with atoms exchanged with their elements and the Fermi level at mid-gap in Ge", "methods_and_checks": ["Plane-wave PAW DFT, with waves that fade out about a cutoff of 510 eV and end at 561, the one k-point (¼, ¼, ¼) and 0.01 eV of Gaussian smearing. The meta-GGA r²SCAN and the screened hybrid HSE06 each relaxed all the atoms, at a fixed lattice. The learned potential PET-MAD proposed the forms. Each defect is in its lowest held charge, and a group such as OH is whole unless a note says otherwise. A layer's band edges are calculated apart, in the same functional on a k-mesh, and lined up by the potential at its inner atoms. They are the bulk material's, and lack a thin layer's confinement, though a monolayer's are those of the lone sheet. A crystal's have r²SCAN's shift from spin–orbit coupling, which nothing else has, and a glass's lie in the tails of its bands. Against 10 measured activation energies of H₂'s reaction with dangling bonds and of the H's loss, with zero-point terms, HSE06 was 0.35 eV off on average (16% of their size). That missed our marks, but beat predicting no change between like cases. The others' mean misses were: HISS 0.36 eV (17%), r²SCAN 0.39 eV (18%). At the Si and Ge of a channel, its barriers counted from H₂ in the gas were on average 0.33 eV too low (21%), and its energies to free an H atom 0.48 eV too high (18%). Some of the measured barriers count from H₂ dissolved in the oxide, which could move that first error by 0.1 eV (6%) either way. Those are all in Si, SiGe, SiC or SiO₂, and no other material's, passivant's or step's energy was checked. r²SCAN's anharmonic X–H stretches were on average 2.6% from 12 measured ones, some of them on free surfaces. That failed our check, as it did no better between like cases than predicting no change. Against 10 measured levels of dangling bonds at Si and SiC under SiO₂, HSE06 was 0.58 eV off on average (28% of the gap). That failed our check, as it did no better between like cases than predicting no change. On Si its +1/0 levels were on average 0.31 eV too low (28%), and its 0/−1 levels 0.13 eV too high (12%). On SiC those of a C adatom over a second-layer C, which may not be the measured centre, were 2.01 eV too high (62%). Against 46 measured levels of main-group defects in bulk crystals, placed in the middle of such stacks' channels, HSE06 gave a value for 43, and was 0.13 eV off on average (7% of the gap). That missed our marks, but beat predicting no change between like cases. Against 24 measured levels of transition metals placed likewise, HSE06 was 0.18 eV off on average (13% of the gap). That passed our check. Against 9 measured levels in insulators, which are less surely assigned, HSE06 gave a value for 7, and was 0.54 eV off on average (8% of the insulator's calculated gap), mostly too low. That missed our marks, but beat predicting no change between like cases. Against 36 measured valence offsets at insulators, HSE06 was 0.73 eV off on average (36% of their size), mostly too low. That missed our marks, but beat predicting no change between like cases. HSE06's isotropic hyperfine couplings were a median of 22% from 9 measured ones. That missed our marks, but beat predicting no change between like cases. For HfO₂ on Ge(001), the HSE06 barrier for holes from Ge into amorphous HfO₂, as a mean over its interfaces, is 0.86 eV (32%) under the median of 6 laboratories' measurements, which span 0.6 eV. For HfO₂ on Ge(001), the HSE06 barrier for electrons from Ge into amorphous HfO₂, as a mean over its interfaces, is 1.05 eV (53%) over the median of 3 laboratories' measurements. "], "members": [{"member": "Cl", "note": "At mid-gap HSE06 has the charge −1 when bare, and 0 with the passivant. The stack was built round an H atom at this site, so a larger passivant may have less room than one that was there as the insulator grew. In HSE06 the passivant isn't only a cap, as it also bonds to other atoms: in charge +2, Hf197, Hf203 and Hf205. Such a charge's energies aren't those of one bond. Bare: In r²SCAN charge +1 lies 0.96 eV lower, by its relaxation alone, once the defect has moved to a site nearby, which isn't counted here. Bare: In charge −1 the atoms ended in different forms in HSE06 and r²SCAN, so part of their difference is one of structure.", "HSE06": -0.35, "HISS": -0.67, "r²SCAN": -0.58}, {"member": "F", "note": "At mid-gap HSE06 has the charge −1 when bare, and 0 with the passivant. The stack was built round an H atom at this site, so a larger passivant may have less room than one that was there as the insulator grew. Bare: In r²SCAN charge +1 lies 1.03 eV lower, by its relaxation alone, once the defect has moved to a site nearby, which isn't counted here. Bare: In charge −1 the atoms ended in different forms in HSE06 and r²SCAN, so part of their difference is one of structure.", "HSE06": -3.93, "r²SCAN": -4.04}, {"member": "H", "note": "At mid-gap HSE06 has the charge −1 when bare, and 0 with the passivant. Bare: In r²SCAN charge +1 lies 1.03 eV lower, by its relaxation alone, once the defect has moved to a site nearby, which isn't counted here. Bare: In charge −1 the atoms ended in different forms in HSE06 and r²SCAN, so part of their difference is one of structure.", "HSE06": -0.26, "HISS": -0.51, "r²SCAN": -0.28}, {"member": "OH", "note": "At mid-gap HSE06 has the charge −1 when bare, and 0 with the passivant. The stack was built round an H atom at this site, so a larger passivant may have less room than one that was there as the insulator grew. In HSE06 the passivant isn't only a cap, as it also bonds to other atoms: in charge 0, Hf203. Such a charge's energies aren't those of one bond. Bare: In r²SCAN charge +1 lies 1.03 eV lower, by its relaxation alone, once the defect has moved to a site nearby, which isn't counted here. Bare: In charge −1 the atoms ended in different forms in HSE06 and r²SCAN, so part of their difference is one of structure. ", "HSE06": -2.66, "HISS": -3.06, "r²SCAN": -2.82}], "agreement": {"margin": 0.05, "all methods": {"on_each_member's_sign": {"agree": 4, "disagree": 0}, "on_each_pair's_order": {"agree": 6, "disagree": 0}}, "r²SCAN against HSE06": {"on_each_member's_sign": {"agree": 4, "disagree": 0}, "on_each_pair's_order": {"agree": 6, "disagree": 0}, "mean_difference": -0.13, "mean_absolute_difference_as_percent_of_the_mean_size": 7.2, "mean_absolute_difference_in_changes_between_members_as_percent_of_their_mean_size": 5.1}, "HISS against HSE06": {"on_each_member's_sign": {"agree": 3, "disagree": 0}, "on_each_pair's_order": {"agree": 3, "disagree": 0}, "mean_difference": -0.323, "mean_absolute_difference_as_percent_of_the_mean_size": 29.7, "mean_absolute_difference_in_changes_between_members_as_percent_of_their_mean_size": 6.2}}}]}